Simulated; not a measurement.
{"formula": "YPd4Si2", "space_group": "P4_2/mnm", "property": "orbital make-up of the electronic states", "method": {"name": "r²SCAN, with Löwdin's projections of the states", "program": "our DFT code", "known_error": "In our tests on 61 crystals, our DFT code and VASP agreed within 0.05 eV on a centre and 1 point on a share nine times in ten, but another choice of orbitals often changes a share by 10 to 60% of itself, and typically moves a centre by 0.1 eV, or by 0.3 for an early metal's d and 0.7 for a metal's p."}, "notes": ["Our DFT code projects the states on free atoms' orbitals, made orthogonal by Löwdin's method, and our own script averages over energy, so counts and shares are approximate.", "A shell's centre is the mean energy of the middle 80% of its filled states, over all its element's atoms, and its marks are the means around their 10% and 90% points. Its count includes its share of the bonds, so a formally empty shell has one too.", "Energies are from the Fermi level, and states are counted down to −12 eV, or −17 for Y 4d and Si 3p. A shell may have gaps between its marks, so its centre is a mean and needn't be a level. Weight in a distant band can pull a mark far out, and the centre too.", "Densities of states are of both spins, and are converged to about 5%, except beside narrow peaks and in dips. Those at the Fermi level are averaged over about 0.1 eV, so beside a steep edge they take in its tail.", "The rest of the states lies in shells that aren't named, such as most elements' outer s, or in no orbital, as between the atoms. Most metals' empty p shells aren't projected on, so their neighbours' counts and shares take in part of that weight.", "The d shell of Y is wide enough to take in part of the neighbours' states, so its weight in the filled states and at the Fermi level can be too high."], "structure": {"cell": {"a": 7.83, "c": 3.709}, "sites": [["Y", "2a", 0, 0, 0], ["Pd", "8i", 0.1795, 0.5739, 0], ["Si", "4f", 0.2733, 0.2733, 0]], "relaxed_in": "r²SCAN", "starting_structure": "a calculated one from the Alexandria database"}, "values": {"filled_shells": {"Y 4d": {"electrons_per_atom": 2.0, "centre_eV": -2.86, "lower_mark_eV": -7.5, "upper_mark_eV": -0.4}, "Pd 4d": {"electrons_per_atom": 9.3, "centre_eV": -3.64, "lower_mark_eV": -5.5, "upper_mark_eV": -1.8}, "Si 3p": {"electrons_per_atom": 2.8, "centre_eV": -3.95, "lower_mark_eV": -6.0, "upper_mark_eV": -0.6}}, "states_at_the_fermi_level_per_eV_per_atom": 0.45, "mean_states_per_eV_per_atom_in_ranges_from_the_fermi_level": {"−1.5 to 0 eV": 0.45, "−0.3 to 0 eV": 0.49, "0 to 0.3 eV": 0.46, "0 to 1.5 eV": 0.44}, "shares_at_the_fermi_level_percent": {"Pd 4d": 36, "Si 3p": 31, "Y 4d": 20, "the rest": 13}, "states_at_the_fermi_level_per_eV_per_atom_of_its_element": {"Y 4d": 0.62, "Pd 4d": 0.28, "Si 3p": 0.48}}, "ground_state": {"method": "r²SCAN", "program": "our DFT code", "energy_above_hull_meV_per_atom": 32, "magnetic_order": "none"}, "notes_on_the_results": {"notes": ["Within 1.5 eV of the Fermi level the density of states, per eV and atom and averaged over about 0.1 eV, is highest (0.59) at the lower end of that range. Within 1.5 eV of the Fermi level it is lowest (0.30) at the upper end of that range."]}, "run_times": {"this_property": ["Our DFT code, r²SCAN single point with density of states (14 atoms, 250 k-points, 1,458-point k-mesh for the density of states): 20 s on 16 vCPUs (AMD EPYC)."]}}